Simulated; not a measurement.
{"material": "Al0.75Sc0.25N with Mg on 2.08% of the cation sites and Hf on 2.08% of the cation sites, stress-free", "series": ["Al0.75Sc0.25N with 1 Mg on cation sites and 1 X on cation sites, in a cell of 48 formula units, stress-free: the element X changes", "Al0.75Sc0.25N with 1 X on cation sites and 1 Hf on cation sites, in a cell of 48 formula units, stress-free: the element X changes", "Al0.75Sc0.25N with n Mg on cation sites and n Hf on cation sites, in a cell of 48 formula units, stress-free: the number n changes"], "method": "Plane-wave PAW DFT in our DFT code, with static nuclei, in a neutral periodic cell of 48 formula units, Al34Sc12HfMgN48. Structures were searched with the learned potential PET-MAD, which also proposed the steps, and relaxed on r²SCAN+rVV10's forces at the k-point (¼, ¼, ¼). Values in r²SCAN, PBEsol and LDA are each relaxed again in that functional, on its own lattice, and HSE06's are single points on the r²SCAN+rVV10 structures. Energies, gaps and charges are taken on four k-points that include Γ, after a search for lower electronic states, which also tries spin in the main method, and in the others if the gap is narrow. A gap is between the last filled and the first empty level there, a defect's included. The smooth cutoff is centred at 570 eV, or 510 eV in HSE06. The cell's size and c/a are free, and it keeps its hexagonal shape. The cations are in one fixed quasi-random arrangement. Coordinations are Hoppe's effective ones, with their weighted bond lengths. The dopants' and vacancies' sites aren't searched again in the reversed state, so it can differ in energy. Uniform reversal is a climbing elastic band on which the columns of atoms along c are held in step. The atoms are otherwise free. A barrier is its top over the starting state. That top wasn't tested for a second unstable direction, so a lower way may lie beside it. The polarisation is half the charge that a reversal moves along c, by Berry phases. Those phases, and the images' and the reversed state's energies, are at (¼, ¼, ¼). The steepest slope is the field along c at which the band's own path would run downhill throughout. Nothing is relaxed in a field, so it only estimates the intrinsic coercive field. Real films switch by nuclei and moving walls, at lower fields. The free path holds no atoms, and its barrier depends on the cell's size. It was searched with PET-MAD, on which its way between the saddles rests. The other methods have only the saddle that is highest in the main one.", "known_errors": ["The checks against measurements give mean differences, for r²SCAN+rVV10 unless another method is named. Our marks were set beforehand. A value's is in brackets, and changes between compositions or stresses have to be within 50% of their size, with 80% going the right way.", "The polarisation, against the remanent one of AlScN, AlBN, AlYN, AlGdN, GaScN and ZnMgO films: 7% off on 15 values (mark 10%); the changes are 37% off; 6 of 6 go the right way. This met our marks.", "The steepest slope of a uniform reversal's energy against its polarisation, in stress-free cells, against alloy films' coercive fields: 4.0 times as large on 9 values (mark 50%). This missed our marks. In clamped AlScN it's 6 times. Films switch by nuclei and moving walls.", "That slope's relative changes, against those of coercive fields: the changes are 39% off; 12 of 14 go the right way. This met our marks.", "Barriers have no measured values. Other dopants weren't checked, nor the effects of vacancies.", "VASP's r²SCAN+rVV10 differs by 1% on 6 barriers (of 228 meV per formula unit on average).", "In undoped crystals, on 24 barriers (of 409 meV per formula unit on average), the differences from the RPA are 3% for r²SCAN+rVV10, 4% for r²SCAN, 8% for PBEsol, 4% for LDA and 2% for HSE06.", "The free path is searched twice, the second time harder, and the lower sound one is kept. ", "Our DFT code warns that the Berry phases' mesh is coarse, but 2×2×4 k-points changed 7 polarisations by 0.2% at most.", "Another quasi-random arrangement of the dopants changed 12 uniform barriers by 4% on average, and 19 meV per formula unit at most."], "starting_state": {"r²SCAN+rVV10": {"a_A": 3.235, "c_A": 5.009, "c_over_a": 1.549, "mean_u": 0.3916, "least_and_most_buckling_of_a_column_A": [0.33, 0.63], "volume_per_cation_site_A3": 22.7, "by_element": {"Al": {"coordination": 4.0, "bond_A": 1.902, "bader_charge_e": 2.5}, "Sc": {"coordination": 4.0, "bond_A": 2.076, "bader_charge_e": 1.89}, "Mg": {"coordination": 4.0, "bond_A": 2.052, "bader_charge_e": 1.69}, "Hf": {"coordination": 4.0, "bond_A": 2.054, "bader_charge_e": 2.35}, "N": {"coordination": 3.8, "bond_A": 1.935, "bader_charge_e": -2.32}}}, "gap_eV": {"r²SCAN+rVV10": 3.86, "HSE06": 4.75}}, "uniform_reversal": {"by the layered hexagonal structure": {"motion": "Each buckled layer flattens, and buckles the other way.", "barrier_meV_per_formula_unit": {"r²SCAN+rVV10": 107.2, "r²SCAN": 116.6, "PBEsol": 75.6, "LDA": 69.8, "HSE06": 105.0}, "polarisation_uC_per_cm2": {"r²SCAN+rVV10": 114.9, "r²SCAN": 115.3, "PBEsol": 113.5, "LDA": 114.3}, "steepest_slope_as_a_field_there_and_back_MV_per_cm": {"r²SCAN+rVV10": [16.1, 15.1], "r²SCAN": [17.3, 16.2], "PBEsol": [12.2, 11.4], "LDA": [11.8, 10.9]}, "reversed_state's_energy_meV_per_formula_unit": {"r²SCAN+rVV10": 7.0, "r²SCAN": 6.9, "PBEsol": 6.2, "LDA": 6.5}, "r²SCAN+rVV10": {"anions'_mean_travel_against_the_cations_A": 1.085, "effective_charge_of_an_anion_over_that_travel_e": -3.0, "images": {"charge_switched_uC_per_cm2": [0.0, 7.6, 17.4, 32.1, 52.7, 80.5, 118.0, 149.9, 177.3, 197.5, 212.0, 222.1, 229.8], "energy_meV_per_formula_unit": [0.0, 8.1, 29.1, 61.3, 92.7, 105.7, 101.4, 106.7, 94.1, 64.8, 34.8, 14.7, 7.0], "largest_force_left_eV_per_A": 0.05}}, "top": {"r²SCAN+rVV10": {"a_A": 3.382, "c_A": 4.373, "c_over_a": 1.293, "mean_u": 0.5303, "least_and_most_buckling_of_a_column_A": [-0.15, -0.09], "volume_per_cation_site_A3": 21.66, "by_element": {"Al": {"coordination": 4.2, "bond_A": 1.945, "bader_charge_e": 2.51}, "Sc": {"coordination": 4.7, "bond_A": 2.103, "bader_charge_e": 1.88}, "Mg": {"coordination": 4.5, "bond_A": 2.072, "bader_charge_e": 1.7}, "Hf": {"coordination": 4.7, "bond_A": 2.079, "bader_charge_e": 2.37}, "N": {"coordination": 4.2, "bond_A": 1.981, "bader_charge_e": -2.33}}}, "gap_eV": {"r²SCAN+rVV10": 2.33, "HSE06": 3.17}}}}, "lowest_free_path_found": {"search": "PET-MAD relaxed 10 paths, towards 1 reversed state. The one that was kept, by its r²SCAN+rVV10 top, began as the route by the layered hexagonal structure, taken by single columns. It has 19 high summits in PET-MAD, of which r²SCAN+rVV10 refined 1.", "barrier_meV_per_formula_unit": {"r²SCAN+rVV10": 70.1, "r²SCAN": 67.9, "PBEsol": 66.3, "LDA": 68.2, "HSE06": 66.5}, "r²SCAN+rVV10": {"barrier_eV_per_cell": 3.36, "barrier_over_the_lowest_uniform_one": 0.65, "columns_at_the_top": {"under a fifth of the way": 7, "on their way": 1, "over four fifths of the way": 16}}, "top": {"r²SCAN+rVV10": {"a_A": 3.258, "c_A": 4.995, "c_over_a": 1.533, "mean_u": 0.5356, "least_and_most_buckling_of_a_column_A": [-0.62, 0.6], "volume_per_cation_site_A3": 22.95, "by_element": {"Al": {"coordination": 3.9, "bond_A": 1.897, "bader_charge_e": 2.5}, "Sc": {"coordination": 4.0, "bond_A": 2.085, "bader_charge_e": 1.89}, "Mg": {"coordination": 4.0, "bond_A": 2.045, "bader_charge_e": 1.7}, "Hf": {"coordination": 4.1, "bond_A": 2.057, "bader_charge_e": 2.35}, "N": {"coordination": 3.8, "bond_A": 1.933, "bader_charge_e": -2.33}}}, "gap_eV": {"r²SCAN+rVV10": 3.23, "HSE06": 4.1}}}, "changes": {"from": "AlN with Sc on 25% of the cation sites, stress-free", "the barrier to uniform reversal by the layered hexagonal structure, in meV per formula unit": {"r²SCAN+rVV10": -10.2, "r²SCAN": -10.2, "PBEsol": -9.8, "LDA": -10.0, "HSE06": -10.3, "methods_agree_on_the_sign": "yes"}, "the barrier on the lowest free path found, in meV per formula unit": {"r²SCAN+rVV10": -5.1, "r²SCAN": -5.3, "PBEsol": -5.1, "LDA": -5.2, "HSE06": -5.8, "methods_agree_on_the_sign": "yes"}, "the polarisation that reverses by the layered hexagonal structure, in μC/cm²": {"r²SCAN+rVV10": -2.0, "r²SCAN": -2.0, "PBEsol": -2.1, "LDA": -2.3, "methods_agree_on_the_sign": "yes"}}, "r²SCAN+rVV10_structure_at_the_top_by_the_layered_hexagonal_structure": {"cell_A": [[10.146, 0.0, 0.0], [0.0, 11.716, 0.0], [0.0, 0.0, 8.746]], "fractional_positions": {"Al": "0.9968 0.0033 0.9636; 0.1563 0.2521 0.9666; 0.0002 0.1624 0.2166; 0.1664 0.4101 0.2086; 0.9960 0.0010 0.4654; 0.1574 0.2518 0.4624; 0.9973 0.1629 0.7127; 0.1575 0.4156 0.7200; 0.0016 0.5016 0.9788; 0.1605 0.9224 0.2187; 0.0015 0.5020 0.4492; 0.1598 0.7531 0.4578; 0.9974 0.6691 0.7119; 0.1589 0.9177 0.7100; 0.3282 0.1718 0.2138; 0.4985 0.4137 0.2123; 0.5050 0.2493 0.4597; 0.3312 0.4966 0.9621; 0.5053 0.7467 0.9571; 0.5017 0.9192 0.2181; 0.5039 0.7530 0.4720; 0.5056 0.9170 0.7115; 0.8369 0.2438 0.9669; 0.6706 0.1611 0.2238; 0.6719 0.9964 0.4618; 0.8348 0.2424 0.4627; 0.6707 0.1585 0.7068; 0.6674 0.5074 0.9754; 0.8354 0.7498 0.9618; 0.8393 0.9188 0.2193; 0.6676 0.5011 0.4539; 0.8379 0.7533 0.4668; 0.6740 0.6740 0.7093; 0.8370 0.9170 0.7101", "Sc": "0.1560 0.7526 0.9733; 0.3300 0.9986 0.9686; 0.5072 0.2499 0.9758; 0.3330 0.0004 0.4658; 0.3279 0.1732 0.7178; 0.5071 0.4175 0.7200; 0.3356 0.6673 0.2179; 0.3280 0.4919 0.4680; 0.3300 0.6709 0.7165; 0.6736 0.9940 0.9702; 0.8343 0.4087 0.2157; 0.6692 0.6753 0.2218", "Mg": "0.9974 0.6693 0.2187", "Hf": "0.8384 0.4167 0.7184", "N": "0.9987 0.0033 0.2338; 0.1605 0.2481 0.2294; 0.9993 0.1643 0.4810; 0.1484 0.4105 0.4842; 0.9986 0.0021 0.7286; 0.1463 0.2555 0.7337; 0.9973 0.1661 0.9817; 0.1637 0.4161 0.9784; 0.0108 0.4943 0.2249; 0.1669 0.7630 0.2326; 0.9997 0.6633 0.4851; 0.1528 0.9152 0.4786; 0.0064 0.5071 0.7374; 0.1528 0.7583 0.7271; 0.9849 0.6597 0.9743; 0.1524 0.9260 0.9847; 0.3336 0.0052 0.2284; 0.5024 0.2470 0.2328; 0.3302 0.1831 0.4751; 0.5151 0.4114 0.4770; 0.3319 0.9911 0.7258; 0.5158 0.2419 0.7288; 0.3203 0.1773 0.9846; 0.5029 0.4275 0.9827; 0.3312 0.4829 0.2268; 0.4997 0.7633 0.2406; 0.3316 0.6742 0.4789; 0.5124 0.9151 0.4815; 0.3217 0.4903 0.7325; 0.5134 0.7558 0.7234; 0.3436 0.6608 0.9758; 0.5005 0.9040 0.9828; 0.6691 0.9980 0.2349; 0.8358 0.2349 0.2372; 0.6682 0.1626 0.4743; 0.8334 0.4157 0.4772; 0.6708 0.9979 0.7245; 0.8322 0.2374 0.7268; 0.6817 0.1671 0.9901; 0.8342 0.4110 0.9768; 0.6572 0.4960 0.2254; 0.8358 0.7640 0.2405; 0.6696 0.6643 0.4834; 0.8356 0.9192 0.4824; 0.6756 0.5151 0.7382; 0.8354 0.7544 0.7221; 0.6703 0.6710 0.9755; 0.8483 0.9094 0.9805"}}, "run_times": ["one route's r²SCAN+rVV10 relaxations and elastic bands in our DFT code, with starts and steps from PET-MAD (96 atoms): 792 s on 8 vCPUs (AMD EPYC 9755).", "a search for paths with PET-MAD, and its r²SCAN+rVV10 saddles in our DFT code, 2 runs (96 atoms): 2,724 to 7,239 s each on 16 vCPUs (AMD EPYC 9755, Intel Xeon Platinum 8259CL).", "r²SCAN+rVV10 single points in our DFT code, with a search for lower electronic states and Bader charges (96 atoms): 854 s on 8 vCPUs (AMD EPYC 9755).", "the phases, bands and saddle relaxed again in r²SCAN, in our DFT code, with steps from PET-MAD (96 atoms): 470 s on 8 vCPUs (AMD EPYC 9755).", "r²SCAN single points in our DFT code, with a search for lower electronic states (96 atoms): 417 s on 8 vCPUs (AMD EPYC 9755).", "the phases, bands and saddle relaxed again in PBEsol, in our DFT code, with steps from PET-MAD (96 atoms): 428 s on 8 vCPUs (AMD EPYC 9755).", "PBEsol single points in our DFT code, with a search for lower electronic states (96 atoms): 65 s on 8 vCPUs (AMD EPYC 9755).", "the phases, bands and saddle relaxed again in LDA, in our DFT code, with steps from PET-MAD (96 atoms): 383 s on 8 vCPUs (AMD EPYC 9755).", "LDA single points in our DFT code, with a search for lower electronic states (96 atoms): 66 s on 8 vCPUs (AMD EPYC 9755).", "HSE06 single points in our DFT code, with a search for lower electronic states (96 atoms): 38 s on one H100.", "r²SCAN+rVV10 single points in our DFT code, with a search for lower electronic states and Berry phases (96 atoms): 612 s on 8 vCPUs (AMD EPYC 9755).", "r²SCAN single points in our DFT code, with a search for lower electronic states and Berry phases (96 atoms): 496 s on 8 vCPUs (AMD EPYC 9755).", "PBEsol single points in our DFT code, with a search for lower electronic states and Berry phases (96 atoms): 155 s on 8 vCPUs (AMD EPYC 9755).", "LDA single points in our DFT code, with a search for lower electronic states and Berry phases (96 atoms): 100 s on 8 vCPUs (AMD EPYC 9755)."]}